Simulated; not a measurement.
{"formula": "Sr7SnP6", "space_group": "Ibam", "property": "electric field gradients and quadrupole couplings", "method": {"name": "r²SCAN+rVV10", "program": "dft", "known_error": "In our tests on 74 crystals, 83 quadrupole couplings of various elements lay typically 10% from the measured ones, and within 25% four times in five, though small ones can be far off."}, "notes": ["The gradients are for atoms at rest. Vzz is the tensor's principal value of largest size. A coupling is the size of eQVzz/h, for the isotope's tabulated quadrupole moment Q (Stone, IAEA, INDC(NDS)-0833, 2021). A site's number counts its element's sites in the structure's order.", "Spin–orbit coupling is left out, which can move the gradients at and beside Sn. In our tests it moved some heavy elements' by next to nothing, and Bi's in Bi₂Se₃ by over half.", "The remaining notes are on the crystal's structure and ground state.", "The gap in r²SCAN+rVV10 is typically 20 to 30% too narrow, by our tests."], "caution": "Some of these results are doubtful; see the notes after them.", "values": {"sites": {"Sr1": {"Vzz_1e21_V_per_m2": -8.26, "asymmetry": 0.81, "Vzz_axis": "along a", "isotope": "87Sr", "quadrupole_coupling_size_MHz": 60.9, "highest_NQR_line_MHz": 9.59}, "Sr2": {"Vzz_1e21_V_per_m2": 6.58, "asymmetry": 0.76, "Vzz_axis": "along a", "isotope": "87Sr", "quadrupole_coupling_size_MHz": 48.6, "highest_NQR_line_MHz": 7.7}, "Sr3": {"Vzz_1e21_V_per_m2": -5.64, "asymmetry": 0.52, "Vzz_axis": "towards a neighbouring P", "isotope": "87Sr", "quadrupole_coupling_size_MHz": 41.6, "highest_NQR_line_MHz": 6.78}, "Sn": {"Vzz_1e21_V_per_m2": 8.61, "asymmetry": 0.29}, "P1": {"Vzz_1e21_V_per_m2": -1.8, "asymmetry": 0.07}, "P2": {"Vzz_1e21_V_per_m2": 7.41, "asymmetry": 0.41}}}, "structure": {"cell": {"a": 7.906, "b": 14.343, "c": 15.444}, "sites": [["Sr", "4a", 0, 0, 0.25], ["Sr", "8j", 0.2165, 0.0486, 0], ["Sr", "16k", 0.1222, 0.2848, 0.1301], ["Sn", "4b", 0.5, 0, 0.25], ["P", "8j", 0.1104, 0.8442, 0], ["P", "16k", 0.2008, 0.3868, 0.3191]], "relaxed_in": "r²SCAN+rVV10", "starting_structure": "a calculated one from the Alexandria database"}, "ground_state": {"method": "r²SCAN+rVV10", "program": "dft", "energy_above_hull_meV_per_atom": 89, "magnetic_order": "none"}, "notes_on_the_results": {"notes": ["Where the asymmetry is near 1, Vzz's sign and axis say little."]}, "run_times": {"this_property": ["r²SCAN+rVV10 single point with electric field gradients (28 atoms, 45 k-points): 16 s on 16 vCPUs (AMD EPYC)."]}}